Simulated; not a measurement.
{"formula": "CaY2ZrN4", "space_group": "P2/m", "property": "electric field gradients and quadrupole couplings", "method": {"name": "r²SCAN", "program": "dft", "known_error": "In our tests on 74 crystals, 83 quadrupole couplings of various elements lay typically 10% from the measured ones, and within 25% four times in five, though small ones can be far off."}, "notes": ["The gradients are for atoms at rest. Vzz is the tensor's principal value of largest size. A coupling is the size of eQVzz/h, for the isotope's tabulated quadrupole moment Q (Stone, IAEA, INDC(NDS)-0833, 2021). A site's number counts its element's sites in the structure's order."], "caution": "The crystal's structure or ground state is in some doubt; see the notes after the results.", "structure": {"cell": {"a": 5.851, "b": 3.401, "c": 5.904, "beta": 108.98}, "sites": [["Ca", "1a", 0, 0, 0], ["Y", "1e", 0.5, 0.5, 0], ["Y", "1g", 0.5, 0, 0.5], ["Zr", "1f", 0, 0.5, 0.5], ["N", "2m", 0.2393, 0, 0.734], ["N", "2n", 0.2465, 0.5, 0.2709]], "relaxed_in": "r²SCAN", "starting_structure": "a calculated one from the Alexandria database"}, "values": {"sites": {"Ca": {"Vzz_1e21_V_per_m2": -1.23, "asymmetry": 0.29, "isotope": "43Ca", "quadrupole_coupling_size_MHz": 1.22, "highest_NQR_line_MHz": 0.258}, "Y1": {"Vzz_1e21_V_per_m2": -1.95, "asymmetry": 0.44}, "Y2": {"Vzz_1e21_V_per_m2": 2.9, "asymmetry": 0.11}, "Zr": {"Vzz_1e21_V_per_m2": -7.28, "asymmetry": 0.22, "isotope": "91Zr", "quadrupole_coupling_size_MHz": 31.0, "highest_NQR_line_MHz": 9.21}, "N1": {"Vzz_1e21_V_per_m2": -1.78, "asymmetry": 0.03, "Vzz_axis": "along its bonds to Ca and Y", "isotope": "14N", "quadrupole_coupling_size_MHz": 0.881, "highest_NQR_line_MHz": 0.668}, "N2": {"Vzz_1e21_V_per_m2": 0.81, "asymmetry": 0.2, "Vzz_axis": "along its bonds to Y and Zr", "isotope": "14N", "quadrupole_coupling_size_MHz": 0.402, "highest_NQR_line_MHz": 0.322}}}, "ground_state": {"method": "r²SCAN", "program": "dft", "energy_above_hull_meV_per_atom": 80, "magnetic_order": "none"}, "notes_on_the_results": {"notes": ["By Löwdin's projections, N1's p orbital along the axis of Vzz holds 1.46 electrons, and the two across it 1.41 each on average; N2's p orbital along the axis of Vzz holds 1.41 electrons, and the two across it 1.43 each on average. These counts move charge from anions to cations, so they compare only between sites with like neighbours, and to about 0.03 electron. In our tests an imbalance of under 0.2 electron followed the gradient poorly.", "At Ca, Y1, Y2 and Zr, a coarser mesh of k-points may change the gradient by up to a quarter, or by 0.04 × 10²¹ V/m² where it is small.", "The remaining notes are on the crystal's structure and ground state.", "The ground state's bands, in r²SCAN, touch or overlap only slightly, and that functional can close a real gap."]}, "run_times": {"this_property": ["r²SCAN single point with electric field gradients, 2 runs (8 atoms): 12 s (1,760 k-points) and 23 s (3,456 k-points) on 16 vCPUs (AMD EPYC).", "r²SCAN single point (8 atoms, 864 k-points): 24 s on 16 vCPUs (AMD EPYC).", "Together these used 16 vCPU-minutes."]}}